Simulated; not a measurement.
{"property": "adsorption energy", "adsorbate": "C2H2", "adsorbate_name": "acetylene", "adsorbate_formula": "C2H2", "surface": "bare Rh(111)", "series": ["Adsorption of the C2 hydrocarbons on bare Rh(111), changing the order of the C–C bond", "Adsorption of C2H2 on the close-packed faces of bare metals, changing the metal"], "definition": "The energy of the slab with one adsorbate, less those of the relaxed clean slab and the free adsorbate, so that a negative one means binding. It has no zero-point, thermal or spin–orbit term.", "method": "Plane-wave PAW DFT, with a dipole correction and Gaussian smearing of 0.2 eV, extrapolated to none. r²SCAN+rVV10 relaxed the slabs at a cutoff of 570 eV with a shifted 2×2 mesh, and their energies are single points with a Γ-centred 3×3 mesh. rev-vdW-DF2, vdW-DF2 and RPBE each relaxed the lowest structure and its references again, with no search of its own (so a looser form may be lower in it) and with the slab scaled to its own lattice, at 510 eV (570 for vdW-DF2). The free adsorbate is in a box, at Γ with 0.01 eV of smearing. The DFT code's cutoffs are the middle of a smooth edge, and its single points have its search for lower electronic states. The slab's runs have no spin, though r²SCAN+rVV10 would lower the clean one's free energy at this smearing by 0.10 eV by making it magnetic, which is probably an artefact.", "slab": "The slab was cut from the bulk crystal, with 4 atomic layers. The lowest 2 are held at the bulk's places. Its cell has 64 Rh, and one adsorbate on one side, which is 1.01 per nm².", "search": "The learned potential PET-MAD with D3 and another learned potential proposed poses from 208 starts and 48 further moves. DFT took a few steps in 7 trials, and went on to relax 2. The search was for the whole molecule, and didn't look for its reactions, whose products may lie much lower. Starts were put in contact, so a barrier may lie between the gas and a structure here.", "known_errors": "Against 16 measured energies of NH₃ and small organic molecules on Cu, Ag, Au and Pt, r²SCAN+rVV10 failed our check. It missed them by 0.22 eV on average (31% of their mean), always binding too strongly, and changes between like cases by 0.22 eV (42%). The other methods' errors in the energies were 11% in rev-vdW-DF2, 34% in vdW-DF2 and 55% in RPBE (4 cases). Against the RPA on its own structures, on Cu, Ru, Mo and TiN, r²SCAN+rVV10 bound molecules more strongly by 0.42 eV on average (44%, in 38 cases), and atoms and radicals by 0.45 eV (12%, in 17). rev-vdW-DF2 did so by 21% and 13%. In 70 random cases, two searches that were at least as thorough as this one differed by over 0.05 eV in five (by up to 1.2 eV, or about 50%), and in a sixth only one of them found a minimum with the molecule whole. So a lower structure is missed in a few per cent or more. In 25 cases, 1.3 to 2 times the area moved the energy by 0.02 eV on average (1%), and 0.19 at most. On ten metallic faces two more held layers moved CO's and O's energies by 0.06 eV on average (2%), and by 0.13 at most.", "adsorption_energy_eV": {"r²SCAN+rVV10": -3.1, "rev-vdW-DF2": -2.84, "vdW-DF2": -1.71, "RPBE": -2.12}, "agreement": "The 4 functionals agree on the sign. They span 1.39 eV, or 45% of r²SCAN+rVV10's value.", "log10_of_the_desorption_rate_per_s": {"about": "Only an estimate, which takes the binding energy for the barrier. Its prefactor of 1e15 per second is assumed, and could be off by two or three powers of ten. Each 0.1 eV of error in the energy is about another, and r²SCAN+rVV10 mostly binds too strongly, so the true rate is probably higher, and may lie outside the range. A reaction may come first.", "150 °C": {"r²SCAN+rVV10": -22, "range_over_the_functionals": [-22, -5]}, "300 °C": {"r²SCAN+rVV10": -12, "range_over_the_functionals": [-12, 0]}}, "in_r²SCAN+rVV10": {"geometry": {"about": "A bond here is a distance within 0.4 Å of the sum of two covalent radii, or 0.3 Å with H.", "binding": "2 of its C are each bonded to 2 Rh of the surface.", "bonds_to_the_surface": {"adsorbate C (which had bonds to 1 C and 1 H) to surface Rh": {"ang": [1.99, 2.0, 2.14, 2.14], "bond_index_ICOBI": [0.69, 0.69, 0.4, 0.4]}}, "height_of_its_lowest_C_over_the_outermost_Rh_ang": 1.64, "its_most_changed_bonds_free_and_adsorbed_ang": {"C–C": [[1.198, 1.389]], "C–H": [[1.062, 1.09], [1.063, 1.09]]}, "largest_move_in_the_slab_but_for_H_ang": {"Rh": 0.11}, "shortest_distance_to_its_periodic_images_ang": 8.05}, "parts_of_the_energy_eV": {"straining_the_slab": 0.17, "straining_the_adsorbate": 2.85, "joining_the_two_in_those_shapes": -6.12}, "rVV10's_term_within_the_whole_eV": -0.28, "bader_charges_e": {"warning": "Some basins in these runs were ill defined or lay off the nuclei, so these charges are less sure than usual.", "net_on_the_adsorbate's_atoms": -0.32, "at_its_closest_bonds_before_and_after": {"adsorbate C (which had bonds to 1 C and 1 H)": [-0.16, -0.24], "surface Rh": [-0.06, 0.08]}}, "dipole_of_the_free_adsorbate_debye": 0.0, "work_function_clean_and_covered_eV": [5.23, 4.88], "d_band_centre_of_the_clean_site_from_the_fermi_level_eV": {"Rh": -1.91}, "vibrations": {"about": "Harmonic and unscaled. The slab is fixed. Modes against the surface are rough, and those under 100 cm⁻¹ aren't listed.", "free_per_cm": [3516, 3416, 2059, 767, 765, 632, 631], "adsorbed_per_cm": [3097, 3077, 1244, 1108, 938, 812, 710, 564, 514, 305, 284, 190], "change_of_zero_point_energy_on_adsorption_eV": 0.07}, "other_relaxed_structures": [{"binding": "2 of its C are each bonded to 3 Rh of the surface.", "closest_bonds": ["adsorbate C (which had bonds to 1 C and 1 H) to surface Rh, 2.10 Å", "adsorbate C (which had bonds to 1 C and 1 H) to surface Rh, 2.10 Å"], "energy_from_the_same_zero_eV": -2.99}], "structure": {"about": "In Å, from the slab's nearest atom, with z along the outward normal.", "cell_ang": [[10.714, 0.0, 0.0], [-5.357, 9.279, 0.0], [0.0, 0.0, 27.0]], "adsorbate": ["C 0.57 -1.12 1.55", "C -0.12 -2.32 1.55", "H 1.12 -0.70 2.39", "H -0.21 -3.01 2.39"], "nearest_atoms_of_the_slab": ["Rh 0.00 0.00 0.00", "Rh -1.38 -2.38 0.00", "Rh 1.35 -2.37 0.01", "Rh 0.00 -4.72 -0.11", "Rh 2.71 -0.02 -0.11", "Rh -2.69 -0.04 -0.11", "Rh -2.70 -4.69 -0.10", "Rh 1.34 2.30 -0.10", "Rh -0.01 -1.58 -2.25", "Rh 2.68 -4.68 -0.10"]}}, "as_the_other_functionals_relaxed_it": {"rev-vdW-DF2": {"lattice_longer_by_percent": 0.6, "bond_from_its_C_to_Rh_ang": 2.01}, "vdW-DF2": {"lattice_longer_by_percent": 4.3, "bond_from_its_C_to_Rh_ang": 2.04}, "RPBE": {"lattice_longer_by_percent": 1.7, "bond_from_its_C_to_Rh_ang": 2.01}}, "orbital_levels_from_the_vacuum_eV": {"about": "An empty level within 1.2 eV of the vacuum is left out.", "r²SCAN+rVV10": {"free_adsorbate": {"highest_filled": -7.4}}}, "runs_below": "They are those on the slab with its adsorbate, and any that ran out of memory. The references' had like inputs, and are left out with their warnings. The first steps were stopped after six on purpose, which the DFT code can call a failure.", "run_times": ["relaxations with a learned potential, and not DFT (68 atoms): 15 s on one shared H100.", "search for poses with the learned potential PET-MAD-S 1.6.0 and D3 (68 atoms): 793 s on 16 vCPUs (AMD EPYC).", "r²SCAN+rVV10 first steps from several poses in the DFT code, 2 runs (68 atoms): 928 to 1,163 s each on 8 vCPUs (Intel Xeon).", "r²SCAN+rVV10 forces at displaced structures, for vibrations, in the DFT code (68 atoms): 5,224 s on 8 vCPUs (Intel Xeon).", "r²SCAN+rVV10 single point, 2 runs (68 atoms): 298 to 693 s each on 8 vCPUs (AMD EPYC).", "rev-vdW-DF2 relaxation (68 atoms): 328 s on 8 vCPUs (Intel Xeon).", "rev-vdW-DF2 single point (68 atoms): 134 s on 8 vCPUs (Intel Xeon).", "vdW-DF2 relaxation (68 atoms): 308 s on 8 vCPUs (Intel Xeon).", "vdW-DF2 single point (68 atoms): 81 s on 8 vCPUs (AMD EPYC).", "RPBE relaxation (68 atoms): 237 s on 8 vCPUs (Intel Xeon).", "RPBE single point (68 atoms): 303 s on 8 vCPUs (Intel Xeon)."]}